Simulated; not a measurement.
{"material": "amorphous SiO₂/largely crystalline HfO₂ with an oxide layer of 75% Mg and 25% Zr", "family": "dipole layers between amorphous silica and largely crystalline hafnia", "design": {"dopant": "Zr", "codopant": "Mg", "share": 75}, "added_cations_1e14_per_cm2": {"Mg": 5.44, "Zr": 1.81}, "method": "Learned potentials made this structure. NEP89 quenched the two films, and PET-MAD relaxed them, and then, with every mass set to 25 u, melted the middle of the stack at 5000 K, held it at 3200 K for 4.5 ps, cooled it to 1400 K in 9 ps and then to 100 K, and relaxed it. r²SCAN at 500 eV (PAW, Γ point, dipole correction) then relaxed it for up to 12 steps, towards 0.12 eV/Å. Atoms tagged 0 stayed where the potentials put them, and those tagged 2 moved as one body. The undoped stacks' and crystalline oxides' values were calculated beforehand in the DFT code, with the same PAW files. A threshold shift is the vacuum step of a blank, which is the same stack with a layer of HfO₂, less this stack's.", "check_against_measurements": "This method missed its check: for six elements, differences between mean shifts were 0.32 V off, where 0.25 was allowed and predicting no change gives 0.44. That supports a large change's direction, and not its size. The other quantities are unchecked. No measured shift was compared for Zr.", "limits": "There is no silicon channel, gate metal or fixed charge, and the layer was put at the interface by hand. The potentials have no explicit long-range electrostatics. PET-MAD's energies favour large dipoles more than r²SCAN's do, so it probably exaggerates differences between layers. The slab's free faces can set its gap. The melt's height is fixed by an assumed volume for each oxide, which the added thickness mostly repeats.", "note": "This is one small glass. Its step scatters from glass to glass by 0.6 to 1.2 V, depending on the layer, so only the mean of many is a prediction. A state's shares are as the DFT code divides it among the atoms, and another division would give other shares.", "zero_of_the_shifts": "The blank only adds HfO₂ to HfO₂, which should shift nothing, yet its vacuum step lies 0.26 ± 0.05 V from that of the stack with no layer, for an unknown cause. So the zero of these shifts is unsure by about that much, and those from the blank were mostly more negative than the measured ones. This layer's mean shift is negative from the blank and positive from the stack with no layer, so the calculation doesn't show which way it moves a threshold.", "threshold_shift_of_all_cells_V": {"mean": -0.155, "standard_error": 0.074, "cells": 128, "mean_from_the_stack_with_no_layer": 0.11}, "r2SCAN": {"vacuum_step_hafnia_less_silica_eV": -0.855, "slab_gap_eV": 4.261, "highest_filled_state_shares": {"O": 0.94, "Si": 0.04, "Hf": 0.0, "Mg": 0.01, "Zr": 0.0}, "lowest_empty_state_shares": {"O": 0.39, "Si": 0.0, "Hf": 0.61, "Mg": 0.0, "Zr": 0.0}, "threshold_shift_V": -0.515, "largest_force_left_eV_per_angstrom": 0.408, "dopants": {"Mg": {"effective_coordination_number": 3.78, "oxygen_bond_angstrom": 1.975, "share_of_its_oxygens_on_Si": 0.57, "share_of_its_oxygens_on_Hf": 0.43}, "Zr": {"effective_coordination_number": 4.7, "oxygen_bond_angstrom": 2.042, "share_of_its_oxygens_on_Si": 0.55, "share_of_its_oxygens_on_Hf": 0.36}}, "Si_O_Si_bridges": 39, "oxygens_on_one_Si": 18, "O_O_bonds": 0}, "structure_from_the_learned_potentials": {"cell_angstrom": [10.5, 10.5, 28.0], "elements": "O O Si O O O O Si Si O O Si O O O Si O O Si Si Si O O Si O O O Si O O Si Si O O O O O Si Si O O O Si Si O O Si O O Si O O O O O O O O O Si O Si Si O O O O Si Si O O Si Hf O O O Hf Hf O O O Hf O Hf O Hf Hf O O Hf Hf O O O O Hf O O O O Hf Hf O Hf Hf O O O O O O O O O Hf Hf Hf Hf O O O O O Hf O O Hf O O O O Hf O O O Hf Hf O O O Hf O O O Mg O O Mg Mg O Zr O O Zr O O Mg Mg O O Mg O", "tags": "100010111010110001101101111100110011101101010001000101011110010100001000112212121111212222222122211212122112112211121222122111111112122211221221111111111111111111", "positions_angstrom": [[0.759, 3.911, 10.628], [0.514, 7.755, 7.926], [7.578, 5.099, 5.965], [5.448, 2.96, 7.319], [7.956, 9.782, 12.924], [6.96, 9.418, 5.748], [10.431, 0.072, 13.937], [6.264, 5.001, 13.833], [2.802, 0.498, 9.519], [1.35, 4.02, 5.381], [2.258, 0.249, 12.839], [0.034, 3.964, 6.365], [1.843, 1.539, 10.371], [4.098, 5.86, 11.678], [3.249, 5.728, 5.611], [6.077, 6.374, 8.219], [7.47, 6.648, 5.391], [9.832, 5.917, 9.622], [1.643, 2.807, 11.417], [3.808, 7.034, 6.375], [3.449, 4.916, 12.872], [4.712, 4.556, 13.846], [5.039, 7.69, 5.546], [9.675, 3.756, 15.856], [0.15, 8.674, 11.082], [7.646, 2.485, 9.425], [8.67, 1.676, 12.03], [5.523, 6.57, 11.32], [6.71, 7.757, 7.652], [0.316, 5.029, 7.556], [7.903, 0.989, 9.072], [3.2, 9.576, 12.263], [4.504, 6.445, 7.749], [2.979, 3.756, 7.452], [0.443, 3.622, 16.886], [3.656, 10.21, 10.714], [9.037, 4.635, 11.79], [4.164, 3.02, 8.276], [10.295, 5.18, 11.001], [1.734, 1.688, 15.137], [4.05, 3.232, 5.128], [1.73, 6.658, 9.702], [5.555, 2.891, 5.713], [1.195, 1.043, 13.751], [9.461, 0.794, 8.559], [3.743, 1.508, 8.684], [9.966, 0.881, 7.029], [7.68, 10.416, 10.306], [0.534, 10.145, 6.717], [2.902, 4.169, 5.861], [2.411, 9.718, 8.456], [6.216, 5.954, 9.816], [6.595, 4.036, 5.201], [2.908, 3.55, 12.107], [0.008, 2.388, 6.753], [5.532, 8.097, 10.986], [6.477, 6.096, 12.588], [0.612, 6.256, 11.955], [2.517, 8.149, 11.909], [0.559, 6.25, 8.567], [9.084, 4.483, 5.799], [7.654, 0.481, 11.866], [1.488, 8.949, 7.371], [4.642, 3.761, 9.576], [8.576, 0.774, 6.219], [6.12, 1.372, 5.538], [6.996, 5.216, 7.5], [7.029, 0.372, 6.474], [1.254, 7.534, 11.069], [2.605, 8.134, 6.485], [6.599, 0.377, 8.098], [6.583, 7.89, 6.027], [1.799, 1.781, 17.146], [2.831, 7.055, 17.326], [6.534, 5.398, 22.864], [1.615, 0.15, 21.058], [6.825, 5.409, 17.446], [2.726, 8.896, 21.34], [9.306, 2.357, 15.131], [9.392, 3.648, 20.859], [5.444, 5.418, 18.978], [1.728, 5.32, 17.597], [6.784, 5.651, 15.245], [9.572, 3.535, 18.798], [4.092, 1.9, 22.828], [1.713, 8.865, 17.108], [0.14, 0.146, 22.445], [4.145, 0.15, 20.864], [9.341, 1.899, 22.819], [2.729, 1.899, 21.349], [7.976, 5.397, 21.336], [9.339, 5.402, 22.815], [6.536, 8.892, 22.864], [8.335, 1.93, 19.177], [1.283, 1.898, 22.872], [5.391, 0.144, 22.449], [4.143, 3.646, 20.865], [0.396, 0.182, 16.959], [5.755, 0.281, 17.62], [6.862, 3.645, 21.057], [4.327, 7.153, 18.748], [5.39, 7.144, 22.442], [0.358, 6.479, 16.64], [5.39, 3.645, 22.45], [7.978, 1.896, 21.342], [0.2, 8.703, 18.493], [2.973, 5.343, 19.239], [1.613, 3.647, 21.058], [8.23, 7.126, 17.144], [5.724, 7.179, 17.272], [9.39, 7.146, 20.853], [6.862, 0.146, 21.054], [0.249, 5.329, 18.969], [6.88, 8.874, 15.458], [8.994, 3.232, 13.159], [0.138, 3.647, 22.447], [6.855, 8.987, 17.544], [2.726, 5.399, 21.342], [1.282, 5.4, 22.866], [9.394, 0.151, 20.857], [8.3, 0.13, 17.123], [4.14, 7.145, 20.858], [6.535, 1.894, 22.868], [4.203, 10.459, 18.781], [5.455, 8.83, 19.095], [0.391, 1.923, 18.758], [9.596, 0.156, 18.652], [2.937, 0.033, 17.161], [8.164, 5.356, 19.152], [2.912, 8.867, 19.168], [2.334, 5.597, 13.838], [0.137, 7.147, 22.439], [8.247, 8.907, 19.158], [1.609, 7.148, 21.047], [4.093, 8.895, 22.814], [7.976, 8.896, 21.334], [4.321, 3.71, 18.72], [3.322, 1.862, 19.091], [6.86, 7.146, 21.047], [1.284, 8.894, 22.864], [9.546, 7.043, 18.638], [9.342, 8.898, 22.81], [4.091, 5.4, 22.82], [2.921, 3.66, 17.244], [9.451, 0.418, 15.548], [6.071, 0.656, 12.076], [4.381, 9.402, 13.31], [5.631, 9.897, 10.551], [6.52, 3.933, 9.585], [0.73, 2.319, 12.733], [6.12, 10.135, 14.049], [5.902, 3.452, 17.502], [7.182, 3.71, 13.566], [0.722, 6.676, 14.563], [8.518, 4.027, 16.987], [9.552, 7.576, 14.044], [6.772, 1.75, 16.834], [7.941, 7.27, 15.087], [6.421, 1.2, 15.016], [9.909, 4.741, 14.609], [9.788, 9.073, 12.792], [1.53, 8.39, 15.226]]}, "structure_after_r2SCAN": {"cell_angstrom": [10.5, 10.5, 28.0], "elements": "O O Si O O O O Si Si O O Si O O O Si O O Si Si Si O O Si O O O Si O O Si Si O O O O O Si Si O O O Si Si O O Si O O Si O O O O O O O O O Si O Si Si O O O O Si Si O O Si Hf O O O Hf Hf O O O Hf O Hf O Hf Hf O O Hf Hf O O O O Hf O O O O Hf Hf O Hf Hf O O O O O O O O O Hf Hf Hf Hf O O O O O Hf O O Hf O O O O Hf O O O Hf Hf O O O Hf O O O Mg O O Mg Mg O Zr O O Zr O O Mg Mg O O Mg O", "tags": "100010111010110001101101111100110011101101010001000101011110010100001000112212121111212222222122211212122112112211121222122111111112122211221221111111111111111111", "positions_angstrom": [[0.738, 3.723, 10.506], [0.514, 7.755, 7.926], [7.578, 5.099, 5.965], [5.448, 2.96, 7.319], [8.016, 9.314, 12.714], [6.96, 9.418, 5.748], [10.449, -0.36, 13.678], [6.274, 4.442, 13.559], [2.86, 0.428, 9.478], [1.35, 4.02, 5.381], [2.192, 0.011, 12.508], [0.034, 3.964, 6.365], [1.751, 1.335, 10.228], [4.067, 5.634, 11.653], [3.249, 5.728, 5.611], [6.077, 6.374, 8.219], [7.47, 6.648, 5.391], [9.866, 5.88, 9.637], [1.594, 2.578, 11.269], [3.808, 7.034, 6.375], [3.458, 4.525, 12.723], [4.723, 4.04, 13.622], [5.039, 7.69, 5.546], [9.752, 3.197, 15.546], [0.272, 8.408, 10.935], [7.605, 2.357, 9.569], [8.845, 1.212, 11.826], [5.488, 6.366, 11.328], [6.71, 7.757, 7.652], [0.316, 5.029, 7.556], [7.908, 0.9, 9.089], [3.274, 9.41, 12.126], [4.504, 6.445, 7.749], [2.979, 3.756, 7.452], [0.516, 3.012, 16.551], [3.771, 10.099, 10.607], [9.078, 4.458, 11.699], [4.164, 3.02, 8.276], [10.339, 5.018, 10.932], [1.801, 1.224, 14.86], [4.05, 3.232, 5.128], [1.834, 6.495, 9.583], [5.555, 2.891, 5.713], [1.14, 0.691, 13.505], [9.461, 0.794, 8.559], [3.743, 1.508, 8.684], [9.966, 0.881, 7.029], [7.709, 10.132, 10.139], [0.534, 10.145, 6.717], [2.902, 4.169, 5.861], [2.411, 9.718, 8.456], [6.197, 5.925, 9.796], [6.595, 4.036, 5.201], [2.932, 3.227, 11.87], [0.008, 2.388, 6.753], [5.536, 7.935, 11.198], [6.478, 5.694, 12.471], [0.78, 6.025, 11.865], [2.697, 7.949, 11.736], [0.559, 6.25, 8.567], [9.084, 4.483, 5.799], [7.757, 0.075, 11.735], [1.488, 8.949, 7.371], [4.667, 3.758, 9.566], [8.576, 0.774, 6.219], [6.12, 1.372, 5.538], [6.996, 5.216, 7.5], [7.029, 0.372, 6.474], [1.415, 7.325, 10.974], [2.605, 8.134, 6.485], [6.599, 0.377, 8.098], [6.583, 7.89, 6.027], [1.884, 1.092, 16.834], [2.936, 6.386, 16.915], [6.633, 4.673, 22.472], [1.714, -0.575, 20.666], [6.91, 4.71, 17.134], [2.825, 8.172, 20.948], [9.424, 1.872, 14.704], [9.49, 2.924, 20.468], [5.516, 4.723, 18.631], [1.83, 4.67, 17.216], [6.883, 4.939, 14.97], [9.685, 2.861, 18.434], [4.19, 1.175, 22.436], [1.77, 8.197, 16.761], [0.238, -0.578, 22.053], [4.244, -0.574, 20.472], [9.439, 1.175, 22.428], [2.828, 1.175, 20.957], [8.074, 4.673, 20.944], [9.437, 4.678, 22.424], [6.634, 8.168, 22.473], [8.377, 1.248, 18.732], [1.381, 1.173, 22.48], [5.489, -0.58, 22.057], [4.241, 2.922, 20.473], [0.485, -0.459, 16.61], [5.836, -0.412, 17.228], [6.96, 2.921, 20.665], [4.406, 6.457, 18.356], [5.488, 6.42, 22.05], [0.44, 5.987, 16.402], [5.488, 2.921, 22.058], [8.076, 1.172, 20.95], [0.296, 8.064, 18.195], [3.052, 4.662, 18.844], [1.711, 2.923, 20.667], [8.301, 6.453, 16.769], [5.809, 6.469, 16.915], [9.488, 6.422, 20.461], [6.961, -0.578, 20.663], [0.353, 4.647, 18.6], [6.852, 8.207, 15.101], [9.012, 2.855, 12.86], [0.236, 2.923, 22.056], [6.94, 8.267, 17.205], [2.824, 4.675, 20.95], [1.38, 4.676, 22.474], [9.492, -0.573, 20.465], [8.406, -0.654, 16.823], [4.239, 6.42, 20.466], [6.633, 1.169, 22.476], [4.288, 9.759, 18.386], [5.536, 8.134, 18.722], [0.481, 1.26, 18.431], [9.734, -0.56, 18.281], [3.019, -0.654, 16.782], [8.265, 4.674, 18.785], [3.001, 8.165, 18.775], [2.34, 5.051, 13.766], [0.236, 6.422, 22.048], [8.332, 8.158, 18.8], [1.707, 6.423, 20.656], [4.191, 8.171, 22.423], [8.074, 8.172, 20.942], [4.396, 3.016, 18.339], [3.403, 1.156, 18.707], [6.958, 6.422, 20.655], [1.382, 8.17, 22.473], [9.648, 6.369, 18.246], [9.44, 8.174, 22.418], [4.189, 4.676, 22.428], [3.005, 2.998, 16.878], [9.173, -0.079, 15.1], [6.191, 0.323, 11.997], [4.321, 9.344, 13.313], [5.7, 9.654, 10.423], [6.54, 3.869, 9.62], [0.704, 2.063, 12.577], [6.22, 9.681, 13.883], [5.996, 2.747, 17.192], [7.121, 3.173, 13.066], [0.701, 6.183, 14.287], [8.579, 3.331, 16.668], [9.539, 7.097, 13.78], [7.013, 1.071, 16.802], [7.94, 6.624, 14.74], [7.089, 0.576, 14.867], [9.896, 4.301, 14.391], [9.84, 8.627, 12.606], [1.584, 7.854, 14.851]]}, "run_times": ["melt and quench of 2 cells with the learned potential PET-MAD, 64 runs (162 atoms): 2,016 to 4,498 s each on 4 vCPUs (AMD EPYC, Intel Xeon).", "r²SCAN relaxation, 128 runs (162 atoms): 100 to 1,011 s each on 16 vCPUs (AMD EPYC, Intel Xeon).", "HSE06 single point, 4 runs (162 atoms): 415 to 846 s each on 16 vCPUs (AMD EPYC, Intel Xeon)."]}